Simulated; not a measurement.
{"step": "SiH3Cl* → SiH2Cl* + H*", "covered_by": "CO*, 12 in the cell, or 9.6 a nm²", "face": "tetragonal WSi₂(112)", "about": "Part of a network of reactions for the thermal atomic layer deposition of WSi2 on itself. The slab was cut from the crystal at rev-vdW-DF2's lattice (a = 3.226, c = 7.858 Å), and is 8.4 Å thick, with its lowest 57% of atoms held and Si outermost. In rev-vdW-DF2 it had the lowest surface energy of 19 endings of 9 low-index faces that aren't polar, each in its smallest cell, at chemical potentials midway between those of the film's equilibria with its two neighbouring solids. In rev-vdW-DF2's tests of this slab with Cl, CO and an adatom, a finer k-mesh than the energies' moved an energy of adsorption by up to 0.005 eV (0.3%), a wider cell (where the site was the same) by 0.04 eV (2.4%), and more held layers by 0.09 eV (5.5%), where the percentages are of those energies' mean size. Its outer atoms shift off their symmetric places, in patterns that lie within 0.02 eV a cell of one another. The film is taken to be this form of the crystal, though it may grow in another, or be amorphous.", "method": "Plane-wave PAW DFT in our DFT code. rev-vdW-DF2 made the structures and vibrations, from starts that learned potentials proposed, and r²SCAN+rVV10, optB88-vdW and RPBE are single points on those structures. optB88-vdW is close kin to rev-vdW-DF2, so their agreement shows little. RPBE has no dispersion, so it binds large fragments too weakly, to the slab and to each other. A star marks what is adsorbed. Energies are electronic, with no zero-point energy unless they say so. PET-MAD ran with D3 dispersion. The slab is W24Si60, with its lowest 48 atoms held, in a cell of 1.24 nm² by 27.5 Å, with a dipole correction. Its k-mesh is 2×2 shifted for structures and 3×3 for energies, which are extrapolated from a Gaussian smearing of 0.2 eV. Each energy had a search for lower electronic states. rev-vdW-DF2's also tested for a magnet, and the other methods have spin only where it found one. In a bond or a structure the slab's atoms are marked (s) and the layer's (l), and z is from the slab's highest atom under the layer alone. Atoms count as bonded within 1.22 times the sum of their covalent radii plus 0.1 Å, and hollows of different stacking aren't told apart. Wavenumbers are with the slab held still, so by the reduced mass the stretch of a bond to one of its atoms is too low, by up to about half where that atom is much the lighter. The layer is held still too, so the stretch of a heavy atom's bond to one of its light atoms can be several times too low. The layer's copies are spectators, and whatever the equation names is added to them. Every structure has that same count, which stay whole on the slab but are arranged anew, and its energy is taken against the layer alone, as its own search arranged it, which needn't be the lowest way. What is added can squeeze the spectators into the rest of a small cell, which can cost more than on a wide face at this coverage. Only a metal atom that is added, bare or in a complex, may bond to spectators, and not if one of its ligands is their like. Any other bond to one counts as another species, and so as another step. Whether such a layer would form, or last at a process's temperature, isn't tested here. Each reactant and product is at its lowest found, in a cell of its own with the whole layer. But SiH3Cl* was sought by landing the free molecule, so a lower form may lie behind a barrier. A path may pass through such a form, and the values still count from the given one.", "the_layer_alone_in_rev-vdW-DF2": {"copies_by_their_bonds": {"C to 2 Si": 5, "C to 1 W": 3, "C to 1 Si and 1 W": 3, "C to 1 Si": 1}, "it_rebuilds_the_face": "It moves atoms of the slab by up to about 1.7 Å."}, "search": "The learned potential PET-MAD began 18 scans and 40 guesses with the bonds half made, tried tops in 112 further arrangements of the spectators, and refined the lowest.", "known_errors": ["Against 15 barriers of small molecules on Ru, Rh, Ir and NiAl, derived from measurements (three are those of functionals that match molecular beams, one of them RPBE), the mean absolute error was 0.41 eV (46% of the mean size) in rev-vdW-DF2, 0.50 (55%) in r²SCAN+rVV10, 0.35 (39%) in optB88-vdW and 0.16 (18%) in RPBE. On average rev-vdW-DF2 put the 7 from the gas 0.56 eV (77%) too low, the 5 splittings on the surface 0.29 eV (31%) too low and the 3 recombinations 0.28 eV (22%) too high. In rev-vdW-DF2, 29 differences between them of over 0.2 eV (0.87 on average) were 58% off, and 86% had the right sign. So rev-vdW-DF2 missed our pass mark (0.2 eV and 25%, with differences under 50% off and 85% right in sign). RPBE met it. Trends between faces are barely tested. No measured case had a halogen, a precursor or a large ligand, or was on Mo or a silicide.", "That check is of clean faces. Among spectators only two values were checked, water's binding among O on Ru and CO's barrier to burning among O on Rh (with 0.44 of a layer, against the measured 0.5), and the mean absolute error was 0.18 eV (20% of the mean size) in rev-vdW-DF2, 0.33 (37%) in r²SCAN+rVV10, 0.18 (21%) in optB88-vdW and 0.27 (30%) in RPBE. These are too few for a pass.", "A lower arrangement may exist. A fragment that is no step's reactant has seldom had such a start.", "Of 161 random states and tops on covered faces, a search twice as long from another seed found one lower by over 0.1 eV for 29 (18%), by 1.12 eV at most, and only a higher one for 25. It found one for 1 of the 2 that had none.", "In 14 random cases with no spin in the narrower cells, VASP's r²SCAN+rVV10 gave the saddles' heights over their two ends within 0.008 eV of this program's on average (1.0% of their mean size), and 0.04 eV at worst."], "outcome": "Its barrier is unknown, which doesn't show that the step is slow. At the top that was found, a spectator had reacted or been pushed off, or an atom of the slab had left its site. That may mean that the layer leaves it no room or reacts with it, or only that the search failed.", "reaction_energy_eV": {"clean": {"rev-vdW-DF2": -1.18, "r²SCAN+rVV10": -1.35, "optB88-vdW": -1.16, "RPBE": -1.19}}, "doubts": ["Some of these results are doubtful; see the notes after them."], "notes_on_the_results": {"doubts": ["SiH3Cl*, with the layer, moves an atom of the slab by about 1.62 Å, so it doesn't simply lie on the face as that was cut.", "In rev-vdW-DF2 3 of 5 starts of SiH3Cl* didn't stay as they were. The lowest of those bonded to a spectator, or changed or pushed off one, 0.87 eV below the given state, which may be short-lived.", "H*, with the layer, moves an atom of the slab by about 1.58 Å, so it doesn't simply lie on the face as that was cut.", "SiH2Cl*, with the layer, moves an atom of the slab by about 1.74 Å, so it doesn't simply lie on the face as that was cut.", "The layer itself may not last. In rev-vdW-DF2 a structure of it in which one of the slab's atoms left its site lay 1.03 eV lower, and was set aside."]}, "run_times": ["a search for a fragment's layers with the learned potential PET-MAD (140 atoms): 8,206 s on 16 vCPUs (AMD EPYC).", "anneals by molecular dynamics, and relaxations with a learned potential, and not DFT (108 atoms): 87 s on one shared H100.", "relaxations with a learned potential, and not DFT (108 atoms): 2 s on one shared H100.", "rev-vdW-DF2 relaxation of a slab in our DFT code, 4 runs (108 atoms): 245 to 382 s each on 16 vCPUs (AMD EPYC).", "rev-vdW-DF2 single point on a slab in our DFT code, with a search for lower electronic states, 4 runs (108 to 113 atoms): 23 to 413 s each on 16 vCPUs (AMD EPYC, Intel Xeon).", "a search for a fragment's poses with the learned potential PET-MAD (89 atoms): 133 s on 16 vCPUs (AMD EPYC).", "a search for a step's saddles with the learned potential PET-MAD, 2 runs (89 to 113 atoms): 1,253 to 3,149 s each on 16 vCPUs (AMD EPYC).", "a search for a fragment's poses among spectators with the learned potential PET-MAD (113 atoms): 941 s on 16 vCPUs (Intel Xeon).", "rev-vdW-DF2 search for a saddle and its ends in our DFT code, with the learned potential PET-MAD choosing the steps (113 atoms): 2,439 s on 16 vCPUs (Intel Xeon).", "r²SCAN+rVV10 single point on a slab in our DFT code, with a search for lower electronic states, 2 runs (108 to 113 atoms): 224 to 241 s each on 16 vCPUs (Intel Xeon).", "optB88-vdW single point on a slab in our DFT code, with a search for lower electronic states, 2 runs (108 to 113 atoms): 69 to 82 s each on 16 vCPUs (Intel Xeon).", "RPBE single point on a slab in our DFT code, with a search for lower electronic states, 2 runs (108 to 113 atoms): 48 to 299 s each on 16 vCPUs (AMD EPYC, Intel Xeon).", "rev-vdW-DF2 force constants of an adsorbate by finite differences in our DFT code (113 atoms): 912 s on 16 vCPUs (Intel Xeon)."]}